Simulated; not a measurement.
{"formula": "K2Ca2WO6", "space_group": "C2/m", "property": "effective masses", "method": {"name": "r²SCAN without spin–orbit coupling or phonons, as the bare bands' conductivity masses, averaged over each edge's carriers at 300 K", "program": "The DFT code and BoltzTraP2 26.3.1", "known_error": "We have no test on bands as narrow as its holes', whose masses depend strongly on the functional, and whose real carriers often hop as small polarons, while in our tests the electrons' masses of 12 semiconductors were 8% off HSE06's."}, "notes": ["A carrier's mass is the harmonic mean over directions.", "The distance to the next band is the least at one k-point, among the states within 0.1 eV of the edge.", "Spin–orbit coupling on its heavy atoms can change the masses markedly.", "Coordinates of k are in the reciprocal axes of the conventional cell.", "The remaining notes are on the crystal's structure and ground state.", "In a wide-gap oxide of Ti, V, Nb, Ta, Mo or W, the gap in r²SCAN is typically 0 to 15% below the measured edge of absorption, by our tests."], "values": {"electron_mass_mₑ": 2.0, "electron_masses_by_direction_mₑ": {"at 8° from [101]": 1.6, "along b": 1.9, "at 2° from [10−1]": 3.1}, "electron_density_of_states_mass_mₑ": 2.7, "effective_density_of_conduction_states_at_300_K_per_cm3": 1.1e+20, "conduction_bottom_at": "zone-boundary point k = (0, 1, 0)", "distance_to_the_next_conduction_band_eV": 0.17, "hole_mass_mₑ": 4.3, "hole_masses_by_direction_mₑ": {"along b": 2.7, "at 2° from a": 4.0, "at 2° from the normal to the ab plane": 12}, "hole_density_of_states_mass_mₑ": 5.3, "effective_density_of_valence_states_at_300_K_per_cm3": 3e+20, "valence_top_at": "zone-boundary point k = (0, 1, 0)", "distance_to_the_next_valence_band_eV": 0.2}, "structure": {"cell": {"a": 5.806, "b": 9.774, "c": 6.471, "beta": 107.36}, "sites": [["K", "4g", 0, 0.1712, 0], ["Ca", "4h", 0, 0.3365, 0.5], ["W", "2c", 0, 0, 0.5], ["O", "4i", 0.2172, 0, 0.3236], ["O", "8j", 0.197, 0.1436, 0.6742]], "relaxed_in": "r²SCAN", "starting_structure": "a calculated one from the Alexandria database"}, "ground_state": {"method": "r²SCAN", "program": "dft", "energy_above_hull_meV_per_atom": 49, "magnetic_order": "none"}, "run_times": {"this_property": ["r²SCAN single point with band energies, 4 runs (11 atoms, 63 k-points): from 8 s (bands at 102 k-points) to 23 s (bands at 320 k-points) on 16 vCPUs (Intel Xeon), summing to 61 s.", "r²SCAN single point with band energies (11 atoms, 63 k-points, bands at 99 k-points): 22 s on 4 vCPUs (Intel Xeon).", "BoltzTraP2, band interpolation and Boltzmann transport (11 atoms, 8 bands, 460 irreducible k-points): 10 s on 4 vCPUs (Intel Xeon).", "Together these used 18 vCPU-minutes."]}}